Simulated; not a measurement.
{"formula": "Tl2TaCl6", "space_group": "C2/m", "property": "band gap", "method": {"name": "HSE06, without phonons or spin–orbit coupling", "program": "dft", "known_error": "In our one test on a magnet of a 4d or 5d metal HSE06's gap was about 2 eV wider than the measured one, and in 44 magnetic insulators of 3d metals it missed by 0.7 eV on average."}, "notes": ["Whether the gap is direct is judged in the zone of the magnetic cell, which is twice as large as the crystal's primitive cell and folds its bands.", "Spin–orbit coupling, which is left out, may narrow this gap.", "In our tests on 202 insulators with thallium, it took 0.15 eV off the gap in the median, and up to 1.0.", "An atomic sphere holds only a third to three quarters of a 4d or 5d ion's spin.", "The remaining notes are on the crystal's structure and ground state.", "The magnetic orders were compared without spin–orbit coupling, which is strong on Ta, and can change which is lowest.", "r²SCAN+rVV10 can choose the wrong magnetic order, or give one to a crystal that really has none."], "caution": "The crystal's structure or ground state is in some doubt; see the notes after the results.", "values": {"band_gap_eV": 1.3, "gap_type": "indirect", "least_direct_gap_eV": 1.47, "band_gap_with_spin_orbit_eV": null, "sizes_of_the_largest_moments_within_atomic_spheres_μB": {"Ta": 0.54}}, "structure": {"cell": {"a": 11.719, "b": 7.066, "c": 5.688, "beta": 90.88}, "sites": [["Tl", "4i", 0.3432, 0, 0.7658], ["Ta", "2a", 0, 0, 0], ["Cl", "4i", 0.1607, 0, 0.2552], ["Cl", "8j", 0.0883, 0.2492, 0.7708]], "relaxed_in": "r²SCAN+rVV10", "starting_structure": "a calculated one from the Alexandria database"}, "ground_state": {"method": "r²SCAN+rVV10", "program": "dft", "energy_above_hull_meV_per_atom": 18, "band_gap_eV": 0.38, "band_gap_with_spin_orbit_eV": 0.36, "magnetic_order": "antiferromagnetic"}, "notes_on_the_results": {"notes": ["HSE06 with spin–orbit coupling isn't set up here for magnets. The change that the coupling makes in r²SCAN+rVV10 would leave a gap of 1.27 eV, but what it does to this partly filled shell there needn't hold in HSE06.", "The remaining notes are on the crystal's structure and ground state.", "The crystal's strongest bonds, judged by their lengths, formed layers before its relaxation, and now form a three-dimensional network."]}, "run_times": {"this_property": ["HSE06 single point with band energies (18 atoms, 18 k-points, bands at 10 k-points, spin-polarised): 92 s on 16 vCPUs (Intel Xeon)."]}}